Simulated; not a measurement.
{"series": "A free film of ZrO2 with faces that come from the fluorite cube's {111}, 8 layers of cations thick, at its crystal's own lattice, bare", "what_changes": "the phase and its face", "about": "These values are gathered from the members' own records, and the series may have further members that aren't given here. A pair of members is compared in the methods that have both. The methods disagree on it if two put it in opposite orders, each by more than any stated margin, and it's otherwise too close to tell if one is within that margin. Signs are counted likewise. A percentage is null where the mean size is within the margin. Agreement between methods doesn't show that they're right.", "quantities": [{"quantity": "the mean surface energy of its two faces, in J/m²", "methods_and_checks": ["Single points, in VASP unless another code is named, on r²SCAN+rVV10 structures that the learned potential PET-MAD searched, at 0 K with static nuclei. One-shot HSE06 is HSE06's energy and levels on r²SCAN+rVV10's orbitals, without self-consistency. r²SCAN+rVV10's bare surface energies, as means over Wulff shapes, against 17 measured on oxides, nearly all by calorimetry on powders: 28% off on average (our mark is 25%), and 7 are too large in size; the changes between them are 79% off (mark 50%), and 37 of 49 go the right way. This missed our marks. The measurements disagree too: monoclinic ZrO2 has 3.45 J/m² by its heat of solution (Radha et al., 2009), and 1.93 by that of adsorbing water (Drazin and Castro, 2015). r²SCAN+rVV10's shifts of the outer atoms, against 18 from diffraction on TiO2, Al2O3, MgO and ZnO: 64% off on average (our mark is 40%), and 12 are too large in size; 16 of 18 have the right sign. This missed our marks. A search with twice the effort, from another seed, found a lower form, by over 0.02 J/m², in 0 of 40 bare films that keep their phase. The largest gain was 0.00 J/m², or 0% of their mean surface energy. The records give the forms so found, but a film with no such start may have missed as much."], "members": [{"member": "cubic (Fm-3m), (111)", "note": "It keeps its phase only while its symmetry is held.", "r²SCAN+rVV10": 1.271, "r²SCAN": 1.034, "PBEsol": 1.019, "LDA": 1.264, "one-shot HSE06": 0.959}, {"member": "cubic P-43m (the rhombohedral R3m phase before any strain), (111)", "note": "It keeps its phase only while its symmetry is held. Its cut leaves two unlike faces.", "r²SCAN+rVV10": 1.392, "r²SCAN": 1.162, "PBEsol": 1.132, "LDA": 1.366, "one-shot HSE06": 1.079}, {"member": "monoclinic (P2₁/c), (-111)", "r²SCAN+rVV10": 1.362, "r²SCAN": 1.137, "PBEsol": 1.08, "LDA": 1.293, "one-shot HSE06": 1.041}, {"member": "monoclinic (P2₁/c), (111)", "r²SCAN+rVV10": 1.565, "r²SCAN": 1.34, "PBEsol": 1.282, "LDA": 1.52, "one-shot HSE06": 1.242}, {"member": "non-polar orthorhombic (Pbcn), (111)", "note": "A film that we count as having left this phase is 0.51 J/m² lower in r²SCAN+rVV10. ZrO2's free Pbcn crystal isn't quite a minimum in r²SCAN+rVV10. Any faces with which it leaves its phase are passed over, so its faces needn't be those that it has at other thicknesses.", "r²SCAN+rVV10": 1.536, "r²SCAN": 1.321, "PBEsol": 1.24, "LDA": 1.455, "one-shot HSE06": 1.213}, {"member": "polar orthorhombic (Pca2₁), (111)", "note": "Its faces have over 11 μC/cm² of uncancelled charge."}, {"member": "tetragonal (P4₂/nmc), (101)", "r²SCAN+rVV10": 1.463, "r²SCAN": 1.239, "PBEsol": 1.192, "LDA": 1.412, "one-shot HSE06": 1.161}], "agreement": {"margin": 0.02, "all methods": {"on_each_member's_sign": {"agree": 6, "disagree": 0}, "on_each_pair's_order": {"agree": 14, "disagree": 0, "too_close_to_tell": 1}}, "r²SCAN against r²SCAN+rVV10": {"on_each_member's_sign": {"agree": 6, "disagree": 0}, "on_each_pair's_order": {"agree": 14, "disagree": 0, "too_close_to_tell": 1}, "mean_difference": -0.226, "mean_absolute_difference_as_percent_of_the_mean_size": 15.8, "mean_absolute_difference_in_changes_between_members_as_percent_of_their_mean_size": 6.2}, "PBEsol against r²SCAN+rVV10": {"on_each_member's_sign": {"agree": 6, "disagree": 0}, "on_each_pair's_order": {"agree": 15, "disagree": 0}, "mean_difference": -0.274, "mean_absolute_difference_as_percent_of_the_mean_size": 19.1, "mean_absolute_difference_in_changes_between_members_as_percent_of_their_mean_size": 14.5}, "LDA against r²SCAN+rVV10": {"on_each_member's_sign": {"agree": 6, "disagree": 0}, "on_each_pair's_order": {"agree": 15, "disagree": 0}, "mean_difference": -0.0465, "mean_absolute_difference_as_percent_of_the_mean_size": 3.2, "mean_absolute_difference_in_changes_between_members_as_percent_of_their_mean_size": 24.5}, "one-shot HSE06 against r²SCAN+rVV10": {"on_each_member's_sign": {"agree": 6, "disagree": 0}, "on_each_pair's_order": {"agree": 15, "disagree": 0}, "mean_difference": -0.316, "mean_absolute_difference_as_percent_of_the_mean_size": 22.1, "mean_absolute_difference_in_changes_between_members_as_percent_of_their_mean_size": 7.1}}}, {"quantity": "the film's energy over the compound's usual crystal, in meV per cation", "methods_and_checks": ["Single points, in VASP unless another code is named, on r²SCAN+rVV10 structures that the learned potential PET-MAD searched, at 0 K with static nuclei. One-shot HSE06 is HSE06's energy and levels on r²SCAN+rVV10's orbitals, without self-consistency. r²SCAN+rVV10's bare surface energies, as means over Wulff shapes, against 17 measured on oxides, nearly all by calorimetry on powders: 28% off on average (our mark is 25%), and 7 are too large in size; the changes between them are 79% off (mark 50%), and 37 of 49 go the right way. This missed our marks. The measurements disagree too: monoclinic ZrO2 has 3.45 J/m² by its heat of solution (Radha et al., 2009), and 1.93 by that of adsorbing water (Drazin and Castro, 2015). r²SCAN+rVV10's shifts of the outer atoms, against 18 from diffraction on TiO2, Al2O3, MgO and ZnO: 64% off on average (our mark is 40%), and 12 are too large in size; 16 of 18 have the right sign. This missed our marks. A search with twice the effort, from another seed, found a lower form, by over 0.02 J/m², in 0 of 40 bare films that keep their phase. The largest gain was 0.00 J/m², or 0% of their mean surface energy. The records give the forms so found, but a film with no such start may have missed as much."], "members": [{"member": "cubic (Fm-3m), (111)", "note": "It keeps its phase only while its symmetry is held.", "r²SCAN+rVV10": 359.8, "r²SCAN": 347.9, "PBEsol": 321.0, "LDA": 315.3, "one-shot HSE06": 341.6}, {"member": "cubic P-43m (the rhombohedral R3m phase before any strain), (111)", "note": "It keeps its phase only while its symmetry is held. Its cut leaves two unlike faces.", "r²SCAN+rVV10": 333.5, "r²SCAN": 316.7, "PBEsol": 299.4, "LDA": 305.5, "one-shot HSE06": 316.4}, {"member": "monoclinic (P2₁/c), (-111)", "r²SCAN+rVV10": 235.8, "r²SCAN": 196.9, "PBEsol": 187.0, "LDA": 223.8, "one-shot HSE06": 180.3}, {"member": "monoclinic (P2₁/c), (111)", "r²SCAN+rVV10": 301.8, "r²SCAN": 258.3, "PBEsol": 247.2, "LDA": 292.9, "one-shot HSE06": 239.5}, {"member": "non-polar orthorhombic (Pbcn), (111)", "note": "A film that we count as having left this phase is 0.51 J/m² lower in r²SCAN+rVV10. ZrO2's free Pbcn crystal isn't quite a minimum in r²SCAN+rVV10. Any faces with which it leaves its phase are passed over, so its faces needn't be those that it has at other thicknesses.", "r²SCAN+rVV10": 431.2, "r²SCAN": 374.3, "PBEsol": 392.6, "LDA": 471.7, "one-shot HSE06": 336.7}, {"member": "polar orthorhombic (Pca2₁), (111)", "note": "Its faces have over 11 μC/cm² of uncancelled charge.", "r²SCAN+rVV10": 334.8, "r²SCAN": 305.5, "PBEsol": 298.2, "LDA": 330.5, "one-shot HSE06": 298.1}, {"member": "tetragonal (P4₂/nmc), (101)", "r²SCAN+rVV10": 320.3, "r²SCAN": 299.6, "PBEsol": 290.1, "LDA": 305.1, "one-shot HSE06": 302.5}], "agreement": {"margin": 3.0, "all methods": {"on_each_member's_sign": {"agree": 7, "disagree": 0}, "on_each_pair's_order": {"agree": 16, "disagree": 4, "too_close_to_tell": 1}}, "r²SCAN against r²SCAN+rVV10": {"on_each_member's_sign": {"agree": 7, "disagree": 0}, "on_each_pair's_order": {"agree": 20, "disagree": 0, "too_close_to_tell": 1}, "mean_difference": -31.1, "mean_absolute_difference_as_percent_of_the_mean_size": 9.4, "mean_absolute_difference_in_changes_between_members_as_percent_of_their_mean_size": 28.8}, "PBEsol against r²SCAN+rVV10": {"on_each_member's_sign": {"agree": 7, "disagree": 0}, "on_each_pair's_order": {"agree": 20, "disagree": 0, "too_close_to_tell": 1}, "mean_difference": -40.2, "mean_absolute_difference_as_percent_of_the_mean_size": 12.2, "mean_absolute_difference_in_changes_between_members_as_percent_of_their_mean_size": 14.6}, "LDA against r²SCAN+rVV10": {"on_each_member's_sign": {"agree": 7, "disagree": 0}, "on_each_pair's_order": {"agree": 18, "disagree": 1, "too_close_to_tell": 2}, "mean_difference": -10.3, "mean_absolute_difference_as_percent_of_the_mean_size": 6.6, "mean_absolute_difference_in_changes_between_members_as_percent_of_their_mean_size": 43.1}, "one-shot HSE06 against r²SCAN+rVV10": {"on_each_member's_sign": {"agree": 7, "disagree": 0}, "on_each_pair's_order": {"agree": 18, "disagree": 2, "too_close_to_tell": 1}, "mean_difference": -43.2, "mean_absolute_difference_as_percent_of_the_mean_size": 13.0, "mean_absolute_difference_in_changes_between_members_as_percent_of_their_mean_size": 50.0}}}, {"quantity": "the film's gap, in eV", "methods_and_checks": ["Single points, in VASP unless another code is named, on r²SCAN+rVV10 structures that the learned potential PET-MAD searched, at 0 K with static nuclei. One-shot HSE06 is HSE06's energy and levels on r²SCAN+rVV10's orbitals, without self-consistency. The crystals' ionisation energies in HSE06, one-shot or self-consistent, against 9 from photoemission on oxides and GaN: 7% off on average (our mark is 10%), and 3 are too large in size; the changes between them are 71% off (mark 50%), and 24 of 27 go the right way. This missed our marks. A search with twice the effort, from another seed, found a lower form, by over 0.02 J/m², in 0 of 40 bare films that keep their phase. The largest gain was 0.00 J/m², or 0% of their mean surface energy. The records give the forms so found, but a film with no such start may have missed as much. One-shot gaps are wider than self-consistent ones by 10% in TiO2, 32% in CeO2, and within 5% of them in our other compounds that had both."], "members": [{"member": "cubic (Fm-3m), (111)", "note": "It keeps its phase only while its symmetry is held.", "r²SCAN+rVV10": 3.97, "one-shot HSE06": 5.16}, {"member": "cubic P-43m (the rhombohedral R3m phase before any strain), (111)", "note": "It keeps its phase only while its symmetry is held. Its cut leaves two unlike faces.", "r²SCAN+rVV10": 4.07, "one-shot HSE06": 5.32}, {"member": "monoclinic (P2₁/c), (-111)", "r²SCAN+rVV10": 3.86, "one-shot HSE06": 5.05}, {"member": "monoclinic (P2₁/c), (111)", "r²SCAN+rVV10": 4.09, "one-shot HSE06": 5.28}, {"member": "non-polar orthorhombic (Pbcn), (111)", "note": "A film that we count as having left this phase is 0.51 J/m² lower in r²SCAN+rVV10. ZrO2's free Pbcn crystal isn't quite a minimum in r²SCAN+rVV10. Any faces with which it leaves its phase are passed over, so its faces needn't be those that it has at other thicknesses.", "r²SCAN+rVV10": 4.46, "one-shot HSE06": 5.68}, {"member": "polar orthorhombic (Pca2₁), (111)", "note": "Its faces have over 11 μC/cm² of uncancelled charge.", "r²SCAN+rVV10": 1.77, "one-shot HSE06": 2.98}, {"member": "tetragonal (P4₂/nmc), (101)", "r²SCAN+rVV10": 4.2, "one-shot HSE06": 5.43}], "agreement": {"margin": 0.05, "one-shot HSE06 against r²SCAN+rVV10": {"on_each_member's_sign": {"agree": 7, "disagree": 0}, "on_each_pair's_order": {"agree": 20, "disagree": 0, "too_close_to_tell": 1}, "mean_difference": 1.21, "mean_absolute_difference_as_percent_of_the_mean_size": 32.1, "mean_absolute_difference_in_changes_between_members_as_percent_of_their_mean_size": 3.3}}}, {"quantity": "the crystal's ionisation energy through the film's faces, as their mean, in eV", "methods_and_checks": ["Single points, in VASP unless another code is named, on r²SCAN+rVV10 structures that the learned potential PET-MAD searched, at 0 K with static nuclei. One-shot HSE06 is HSE06's energy and levels on r²SCAN+rVV10's orbitals, without self-consistency. The crystals' ionisation energies in HSE06, one-shot or self-consistent, against 9 from photoemission on oxides and GaN: 7% off on average (our mark is 10%), and 3 are too large in size; the changes between them are 71% off (mark 50%), and 24 of 27 go the right way. This missed our marks. A search with twice the effort, from another seed, found a lower form, by over 0.02 J/m², in 0 of 40 bare films that keep their phase. The largest gain was 0.00 J/m², or 0% of their mean surface energy. The records give the forms so found, but a film with no such start may have missed as much. One-shot gaps are wider than self-consistent ones by 10% in TiO2, 32% in CeO2, and within 5% of them in our other compounds that had both."], "members": [{"member": "cubic (Fm-3m), (111)", "note": "It keeps its phase only while its symmetry is held.", "r²SCAN+rVV10": 7.18, "one-shot HSE06": 7.87}, {"member": "cubic P-43m (the rhombohedral R3m phase before any strain), (111)", "note": "It keeps its phase only while its symmetry is held. Its cut leaves two unlike faces.", "r²SCAN+rVV10": 7.6, "one-shot HSE06": 8.33}, {"member": "monoclinic (P2₁/c), (-111)", "r²SCAN+rVV10": 7.17, "one-shot HSE06": 7.9}, {"member": "monoclinic (P2₁/c), (111)", "r²SCAN+rVV10": 7.24, "one-shot HSE06": 7.96}, {"member": "non-polar orthorhombic (Pbcn), (111)", "note": "A film that we count as having left this phase is 0.51 J/m² lower in r²SCAN+rVV10. ZrO2's free Pbcn crystal isn't quite a minimum in r²SCAN+rVV10. Any faces with which it leaves its phase are passed over, so its faces needn't be those that it has at other thicknesses.", "r²SCAN+rVV10": 7.52, "one-shot HSE06": 8.27}, {"member": "polar orthorhombic (Pca2₁), (111)", "note": "Its faces have over 11 μC/cm² of uncancelled charge."}, {"member": "tetragonal (P4₂/nmc), (101)", "r²SCAN+rVV10": 7.56, "one-shot HSE06": 8.27}], "agreement": {"margin": 0.05, "one-shot HSE06 against r²SCAN+rVV10": {"on_each_member's_sign": {"agree": 6, "disagree": 0}, "on_each_pair's_order": {"agree": 12, "disagree": 0, "too_close_to_tell": 3}, "mean_difference": 0.722, "mean_absolute_difference_as_percent_of_the_mean_size": 9.8, "mean_absolute_difference_in_changes_between_members_as_percent_of_their_mean_size": 10.4}}}, {"quantity": "the mean surface stress, in N/m", "methods_and_checks": ["Single points, in VASP unless another code is named, on r²SCAN+rVV10 structures that the learned potential PET-MAD searched, at 0 K with static nuclei. One-shot HSE06 is HSE06's energy and levels on r²SCAN+rVV10's orbitals, without self-consistency. It hasn't been checked against measurements. A search with twice the effort, from another seed, found a lower form, by over 0.02 J/m², in 0 of 40 bare films that keep their phase. The largest gain was 0.00 J/m², or 0% of their mean surface energy. The records give the forms so found, but a film with no such start may have missed as much."], "members": [{"member": "cubic (Fm-3m), (111)", "note": "It keeps its phase only while its symmetry is held.", "r²SCAN+rVV10": 5.49}, {"member": "cubic P-43m (the rhombohedral R3m phase before any strain), (111)", "note": "It keeps its phase only while its symmetry is held. Its cut leaves two unlike faces.", "r²SCAN+rVV10": 5.33}, {"member": "monoclinic (P2₁/c), (-111)", "r²SCAN+rVV10": 2.93}, {"member": "monoclinic (P2₁/c), (111)", "r²SCAN+rVV10": 3.1}, {"member": "non-polar orthorhombic (Pbcn), (111)", "note": "A film that we count as having left this phase is 0.51 J/m² lower in r²SCAN+rVV10. ZrO2's free Pbcn crystal isn't quite a minimum in r²SCAN+rVV10. Any faces with which it leaves its phase are passed over, so its faces needn't be those that it has at other thicknesses.", "r²SCAN+rVV10": 1.85}, {"member": "polar orthorhombic (Pca2₁), (111)", "note": "Its faces have over 11 μC/cm² of uncancelled charge."}, {"member": "tetragonal (P4₂/nmc), (101)", "r²SCAN+rVV10": 4.95}]}]}